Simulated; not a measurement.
{"formula": "Ca3Mg7Ag2", "space_group": "R-3m", "property": "optical response and colour of a metal", "method": {"name": "r²SCAN", "program": "dft", "known_error": "In our tests on 21 metals, its reflectance near 633 nm missed the measured one by 4 percentage points in the median, but by 19 to 28 in copper, TiN and AuAl₂, and in an earlier test by 38 in VN."}, "notes": ["The spectrum is that of independent particles, without local fields or spin–orbit coupling. The free electrons' damping isn't calculated, but taken as 0.1 eV. The transitions between bands are smeared by 0.1 eV, and their lifetimes, which would smooth peaks and dips, are left out.", "A reflectance is a flat surface's at normal incidence, and the colour is that of its mirror reflection in daylight. They and ε are means over polarisations. The film is free-standing and has that mean ε, and the sunlight is AM1.5G. The sphere is far smaller than the wavelength, and a value for a range is a mean over photon energy.", "The lowest plasmon is taken as the first energy at which ε₁ rises through zero with an ε₂ under 2, or under 5 if that zero is sharp. The strongest peak of energy loss can lie far higher. Over 8 eV ε₁ often grazes zero, so the plasmon can be many eV wide, and another zero could have counted. Its energy hasn't been tested against measurement."], "structure": {"cell": {"a": 6.103, "c": 28.634}, "sites": [["Ca", "3a", 0, 0, 0], ["Ca", "6c", 0, 0, 0.1441], ["Mg", "3b", 0, 0, 0.5], ["Mg", "18h", 0.166, 0.834, 0.2563], ["Ag", "6c", 0, 0, 0.3334]], "relaxed_in": "r²SCAN", "starting_structure": "a calculated one from the Alexandria database"}, "values": {"unscreened_plasma_energy_of_free_electrons_eV": 4.78, "least_unscreened_plasma_energy_over_polarisations_eV": 4.52, "polarisation_of_plasmon_and_onset": "along c", "lowest_plasmon_eV": 9.3, "interband_onset_eV": null, "reflectance_percent": {"450 nm": 66, "550 nm": 75, "633 nm": 84, "650 nm": 84}, "permittivity_at_633_nm": {"ε1": -14, "ε2": 5.5}, "interband_ε2": {"0.5 eV": 88, "0.75 eV": 52, "1 eV": 31, "1.25 eV": 18, "1.5 eV": 9.8, "2 eV": 5.1, "3 eV": 4.7, "5 eV": 2.7}, "plasmonic_quality_−ε1/ε2_at_633_nm": 2.5, "colour_CIELAB": {"L*": 90, "a*": 3, "b*": 8, "C*": 8}, "sunlight_absorbed_by_an_opaque_piece_percent": 19, "daylight_through_a_10_nm_film_percent": 47, "width_of_hyperbolic_range_eV": 0.0, "absorption_of_a_small_sphere_in_water_um2_per_um3": {"400 to 700 nm": 31, "700 to 1350 nm": 2.2}, "mean_interband_ε2_from_800_to_2500_nm": 35}, "ground_state": {"method": "r²SCAN", "program": "dft", "energy_above_hull_meV_per_atom": 34, "magnetic_order": "none"}, "notes_on_the_results": {"notes": ["The free electrons' plasma energy is 4.78 eV (4.5 across c and 5.3 along c). The plasmon is given for light polarised along c, where the crystal conducts best. With the transitions between bands, the lowest plasmon lies at 9.30 eV, where that polarisation's ε₁ rises through zero and ε₂, with the free electrons' part, is 0.31.", "For light polarised along c, the ε₂ of the transitions between bands is already over 1 at 0.3 eV, the lowest energy that is looked at, so no onset is given. A clear window, in which it stays under 1 just above the plasmon, is looked for only where the plasmon lies under 5 eV.", "At 633 nm, depending on the polarisation, it reflects 82% across c and 87% along c, a contrast of 5 points.", "The absorption of a small sphere of it in water has no strong, clear peak between 0.5 and 5 eV, but rises to 159 μm² per μm³ by 5 eV. The sphere's plasmon needs ε₁ near −3.5 and a small ε₂."]}, "run_times": {"this_property": ["r²SCAN single point with independent-particle optics (12 atoms, 196 k-points, 170 bands, k·p interpolation between the k-points): 1.9 min on 4 vCPUs (AMD EPYC)."]}}